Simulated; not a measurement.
{"formula": "V3Ir", "space_group": "Pm-3n", "property": "the elastic constants, and the bulk, shear and Young's moduli, in a hybrid", "method": {"name": "small strains in a hybrid, starting from the crystal as relaxed in HSEsol", "program": "dft", "run_in": "HSEsol", "as_run": ["The DFT code strained the relaxed crystal in HSEsol. Its stresses are corrected for a coarse k-mesh by runs of r²SCAN. r²SCAN has next to no gap there, so that correction is rough."], "in_general": "The crystal is strained slightly along each independent direction, in the hybrid that relaxed it and its own magnetic order. Each cell's atoms are relaxed on a coarse k-mesh, and r²SCAN's change of stress on a fine one corrects for that, except in a magnetic or correlated insulator, or where a strain nearly closes r²SCAN's gap. The moduli are Hill's means at 0 K. The DFT code relaxes the crystal and each strained cell's atoms, and gives the stresses. Our own scripts combine them and fit the constants."}, "caution": "Some of these results are doubtful; see the notes after them.", "structure": {"cell": {"a": 4.697}, "sites": [["V", "6c", 0.25, 0, 0.5], ["Ir", "2a", 0, 0, 0]], "relaxed_in": "HSEsol", "starting_structure": "a measured one from the Crystallography Open Database"}, "values": {"bulk_modulus_in_GPa": 291, "shear_modulus_in_GPa": 160, "Young's_modulus_in_GPa": 406}, "notes_on_the_results": {"notes": ["The DFT code strained the relaxed crystal in HSEsol. Its stresses are corrected for a coarse k-mesh by runs of r²SCAN. r²SCAN has next to no gap there, so that correction is rough.", "Elastic constants in GPa (atoms relaxed under strains of about 2%): C₁₁ = 574, C₁₂ = 150, C₄₄ = 132.", "A polycrystal, by Hill's mean: bulk modulus 291 GPa, shear modulus 160 GPa, Young's modulus 406 GPa, Poisson's ratio 0.27.", "With 256 k-points on the coarse mesh in place of 108, the bulk and shear moduli are 291 and 161 GPa, and single strains' stiffnesses move by up to 1%.", "Held at the hybrid's lattice and not its own, and with its atoms relaxed, r²SCAN gives a bulk modulus of 300 GPa and a shear modulus of 146 GPa."], "on_the_method": {"caveats": ["With 256 k-points on the coarse mesh in place of 108, the bulk and shear moduli are 291 and 161 GPa, and single strains' stiffnesses move by up to 1%."]}}, "run_times": {"this_calculation": ["r²SCAN relaxation in a fixed cell for the elastic constants, 3 runs (8 atoms, 15×15×15 k-mesh): from 5 s (1 step) to 1.9 min (4 steps) on 16 vCPUs, summing to 3.7 min.", "HSEsol relaxation in a fixed cell for the elastic constants, 2 runs (8 atoms, 108 k-points): 81 s (5 steps) and 2.8 min (4 steps) on 16 vCPUs.", "r²SCAN single point for the elastic constants, 4 runs (8 atoms): from 5 s (108 k-points) to 11 s (256 k-points) on 4 vCPUs (Intel Xeon), summing to 32 s.", "r²SCAN single point for the elastic constants, 2 runs (8 atoms, 15×15×15 k-mesh): 35 to 37 s each on 16 vCPUs (Intel Xeon).", "HSEsol single point for the elastic constants, 2 runs (8 atoms, 256 k-points): 92 to 97 s each on 16 vCPUs (Intel Xeon).", "Together these used 3.3 vCPU-hours."]}}